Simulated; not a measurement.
{"formula": "Ba2ScO4", "space_group": "I4/mmm", "property": "surface energy and work function", "of": {"face": "(1 0 1)", "terminations": ["ScO, with O at 0.63 Å beneath it as cut", "O, with Ba at 0.79 Å beneath it as cut"]}, "method": {"name": "r²SCAN on a slab", "program": "dft", "known_error": "In our r²SCAN tests on four faces of Fe and Ni, work functions were 0.25 to 1.0 eV too low, and Fe's mean surface energy matched measurement; other magnets' are untested."}, "notes": ["The slab was started in the crystal's magnetic order, and no other was tried at the face.", "The surface stress is rough: in our test on one face of a metal, it went from 0.8 to 1.9 N/m with the mesh and the thickness.", "The cut breaks 20.6 Ba–O (2.82 to 2.96 Å) and 6.9 Sc–O (2.09 to 2.12 Å) bonds per nm², for the two new faces together.", "The slab's two sides differ, so its energy and stress are their means, and any pair of numbers is in the order of the terminations.", "The slab is bare and stoichiometric. A learned potential (PET-OMat) chose its cut and starting positions, from which r²SCAN relaxed it, with its middle held. A reconstruction may have been missed, and no other thickness was tried.", "The remaining notes are on the crystal's structure and ground state.", "r²SCAN can give a metal moments that are too large, or that the real one lacks, and can choose the wrong order."], "caution": "The crystal's structure or ground state is in some doubt; see the notes after the results.", "structure": {"cell": {"a": 4.175, "c": 13.335}, "sites": [["Ba", "4e", 0, 0, 0.3579], ["Sc", "2a", 0, 0, 0], ["O", "4c", 0, 0.5, 0], ["O", "4e", 0, 0, 0.1591]], "relaxed_in": "r²SCAN", "starting_structure": "a calculated one from the Open Quantum Materials Database", "slab": {"atoms": 21, "thickness_A": 12.0, "surface_cell": {"a": 4.18, "b": 7.29, "gamma": 106.6}}}, "values": {"mean_surface_energy_J_per_m2": 0.85, "work_function_eV": [5.04, 4.49], "mean_tensile_surface_stress_averaged_over_directions_N_per_m": 0.5, "outer_atoms_move_out_from_slab_middle_A": [{"Sc": -0.2, "O": 0.08}, {"O": -0.52}]}, "ground_state": {"method": "r²SCAN", "program": "dft", "energy_above_hull_meV_per_atom": 57, "magnetic_order": "ferromagnetic"}, "notes_on_the_results": {"notes": ["Another cut of this face gives 0.84 J/m².", "The remaining notes are on the crystal's structure and ground state.", "The crystal's carriers and moments are those of holes in its anions' p bands. A functional without exact exchange spreads such holes too far, and so can a hybrid on the same symmetric structure. A real crystal would probably trap them, on single anions or in bonds between two, and not be a magnetic metal."]}, "run_times": {"this_property": ["The learned potential PET-OMat, first guess at the structure, which DFT may not use (7 atoms): 7 s on 4 vCPUs (AMD EPYC).", "The learned potential PET-OMat, screening and relaxations of candidate slabs, 3 runs (at most 96 atoms): from 43 s (1 face) to 3.4 min (13 faces) on 16 vCPUs (AMD EPYC), summing to 5.0 min.", "r²SCAN relaxation in a fixed cell, 5 runs (spin-polarised, cell with vacuum): from 17 s (14 atoms, 81 k-points, 4 steps) to 4.9 min (56 atoms, 18 k-points, 12 steps) on 16 vCPUs (AMD EPYC), summing to 14 min.", "r²SCAN single point, 9 runs (spin-polarised): from 17 s (7 atoms, 1,690 k-points) to 3.6 min (56 atoms, 39 k-points, cell with vacuum) on 16 vCPUs (AMD EPYC), summing to 15 min.", "r²SCAN single point with band energies (42 atoms, 56 k-points, bands at 20 k-points, spin-polarised, cell with vacuum): 2.9 min on 16 vCPUs (AMD EPYC).", "Together these used 9.8 vCPU-hours.", "These runs were for 5 cuts of its faces together."]}}